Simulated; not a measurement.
{"formula": "PdSe2S4Cl2", "space_group": "P-1", "property": "electric field gradients and quadrupole couplings", "method": {"name": "r²SCAN+rVV10", "program": "dft", "known_error": "In our tests on 74 crystals, 83 quadrupole couplings of various elements lay typically 10% from the measured ones, and within 25% four times in five, though small ones can be far off."}, "notes": ["The gradients are for atoms at rest. Vzz is the tensor's principal value of largest size. A coupling is the size of eQVzz/h, for the isotope's tabulated quadrupole moment Q (Stone, IAEA, INDC(NDS)-0833, 2021). A site's number counts its element's sites in the structure's order.", "The remaining notes are on the crystal's structure and ground state.", "In our tests on compounds of Rh, Ir, Pd, Pt or Au with oxygen or a halogen, the gap in r²SCAN+rVV10 was typically 30 to 50% narrower than HSE06's, which may itself be too wide."], "values": {"sites": {"Pd": {"Vzz_1e21_V_per_m2": null}, "Se": {"Vzz_1e21_V_per_m2": -41.1, "asymmetry": 0.26}, "S1": {"Vzz_1e21_V_per_m2": -27.8, "asymmetry": 0.43, "isotope": "33S", "quadrupole_coupling_size_MHz": 46.6, "highest_NQR_line_MHz": 24.0}, "S2": {"Vzz_1e21_V_per_m2": -28.5, "asymmetry": 0.41, "isotope": "33S", "quadrupole_coupling_size_MHz": 47.9, "highest_NQR_line_MHz": 24.6}, "Cl": {"Vzz_1e21_V_per_m2": 18.8, "asymmetry": 0.13, "Vzz_axis": "towards a neighbouring Pd", "isotope": "35Cl", "quadrupole_coupling_size_MHz": 37.1, "highest_NQR_line_MHz": 18.6}}}, "structure": {"cell": {"a": 4.241, "b": 7.354, "c": 7.754, "alpha": 65.55, "beta": 81.02, "gamma": 86.11}, "sites": [["Pd", "1a", 0, 0, 0], ["Se", "2i", 0.2001, 0.7398, 0.2716], ["S", "2i", 0.0275, 0.5223, 0.7461], ["S", "2i", 0.1296, 0.2435, 0.4759], ["Cl", "2i", 0.3689, 0.8722, 0.8258]], "relaxed_in": "r²SCAN+rVV10", "starting_structure": "a calculated one from the Open Quantum Materials Database"}, "ground_state": {"method": "r²SCAN+rVV10", "program": "dft", "energy_above_hull_meV_per_atom": 34, "magnetic_order": "none"}, "notes_on_the_results": {"notes": ["In 10²¹ V/m², Vzz comes out as −11.8 (asymmetry 0.26) at Pd. That isn't given as a value, since it's what is left of large parts that cancel, on which our codes have disagreed.", "By Löwdin's projections, Cl's p orbital along the axis of Vzz holds 1.63 electrons, and the two across it 1.93 each on average. These counts move charge from anions to cations, so they compare only between sites with like neighbours, and to about 0.03 electron. In our tests such counts followed large changes of a gradient, but not always those of about 10%."]}, "run_times": {"this_property": ["r²SCAN+rVV10 single point with electric field gradients (9 atoms, 200 k-points): 16 s on 16 vCPUs (Intel Xeon).", "r²SCAN+rVV10 single point (9 atoms, 200 k-points): 7 s on 16 vCPUs (AMD EPYC).", "Together these used 6.1 vCPU-minutes."]}}